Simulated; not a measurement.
{"formula": "Li2AgZnF6", "space_group": "P1", "property": "relaxed structure and formation energy", "method": {"name": "r²SCAN", "program": "dft", "known_error": "On oxides and halides in our tests, it missed measured formation enthalpies by 0.07 eV per atom and volumes by 1% on average. Its competing phases and elements may have used any of our builds. Put on one zero, their energies agreed within 0.13 meV per atom in nine of ten, but about one magnetic run in fifty ended in another state."}, "notes": ["A learned potential took the relaxation's first steps, and DFT finished it. No distortion of lower symmetry was looked for, except any that an order of spins or orbitals brings, so the crystal may be unstable against one.", "The hull is built from a list of measured and predicted phases of these elements, in the same method. Most of those were relaxed by a learned potential and then loosely by DFT, which in a few left the potential's cell as it was.", "In our tests the cohesive energies of 22 transition metals missed by 0.4 eV per atom on average, and a compound carries its elements' errors in proportion.", "A label such as Li1 counts that element's sites, in the structure's order.", "The formation energy is relative to bcc Li, fcc Ag, hcp Zn and F₂ molecules.", "Our list of phases has no other structure of this formula, so none was compared.", "Its gap is called direct or indirect in the zone of the magnetic cell, which is twice as large as the crystal's primitive cell and folds its bands.", "r²SCAN can choose the wrong magnetic order, or give one to a crystal that really has none."], "caution": "Some of these results are doubtful; see the notes after them.", "structure": {"cell": {"a": 5.118, "b": 5.273, "c": 5.453, "alpha": 64.54, "beta": 89.72, "gamma": 61.42}, "sites": [["Li", "1a", 0, 0, 0], ["Li", "1a", 0.4756, 0.9792, 0.5128], ["Ag", "1a", 0.761, 0.4316, 0.3694], ["Zn", "1a", 0.2668, 0.4309, 0.8802], ["F", "1a", 0.0355, 0.5882, 0.1463], ["F", "1a", 0.214, 0.8729, 0.7207], ["F", "1a", 0.3132, 0.003, 0.1684], ["F", "1a", 0.5273, 0.2426, 0.6499], ["F", "1a", 0.6791, 0.2268, 0.1459], ["F", "1a", 0.8632, 0.5628, 0.66]], "relaxed_in": "r²SCAN", "before_relaxation": {"source": "a calculated one from the Alexandria database", "space_group": "P1", "cell": {"a": 5.237, "b": 5.385, "c": 5.55, "alpha": 64.88, "beta": 89.66, "gamma": 61.62}, "sites": [["Li", "1a", 0, 0, 0], ["Li", "1a", 0.4733, 0.976, 0.514], ["Ag", "1a", 0.7581, 0.433, 0.368], ["Zn", "1a", 0.2633, 0.4332, 0.8784], ["F", "1a", 0.0239, 0.5951, 0.1385], ["F", "1a", 0.2082, 0.8722, 0.7192], ["F", "1a", 0.3119, 0.0101, 0.1632], ["F", "1a", 0.5187, 0.2497, 0.6425], ["F", "1a", 0.6742, 0.2365, 0.1381], ["F", "1a", 0.8615, 0.5651, 0.6554]]}}, "values": {"formation_energy_eV_per_atom": -2.404, "energy_above_hull_meV_per_atom": 40, "cohesive_energy_eV_per_atom": 3.68, "band_gap_eV": 1.12, "gap_is_direct": false, "least_direct_gap_eV": 1.17, "density_g_per_cm3": 4.43, "volume_Å3_per_atom": 11.29, "magnetic_order": "antiferromagnetic", "kind_of_order_is_decided_in_this_method": true, "net_moment_μB_per_formula_unit": 0.0, "dimensions_of_bonding": 3, "is_polar": true, "nearest_neighbours_Å": {"Li–F": 1.86, "Zn–F": 1.98, "Ag–F": 2.09}, "neighbours": {"Li1": "6 F (4 at 1.86 to 2.03 and 2 at 2.46 to 2.47 Å) [LiF₆ octahedron, uneven bonds, angles 73 to 116°]", "Li2": "6 F (4 at 1.88 to 1.99 and 2 at 2.41 to 2.64 Å) [LiF₆ octahedron, uneven bonds, angles 68 to 107°]", "Ag": "6 F (4 at 2.09 to 2.14 and 2 at 2.47 to 2.53 Å) [AgF₆ octahedron, uneven bonds, angles 80 to 106°]", "Zn": "6 F at 1.98 to 2.07 Å [ZnF₆ octahedron, angles 80 to 102°]", "F1, F4, F5 and F6": "2 Li (1 at 1.88 to 1.95 and 1 at 2.41 to 2.64 Å), 1 Zn at 2.03 to 2.07 Å and 1 Ag at 2.09 to 2.14 Å", "F2 and F3": "2 Li at 1.86 to 2.03 Å, 1 Zn at 1.98 to 2.01 Å and 1 Ag at 2.47 to 2.53 Å"}, "shortest_distances_of_other_pairs_Å": {"Li–Ag": 3.0, "Li–Zn": 3.01, "Li–Li": 3.6, "Ag–Zn": 3.69}, "lowest_mixture_of_other_formulas": [{"formula": "LiF", "space_group": "Fm-3m", "share_of_atoms": 0.4, "formation_energy_eV_per_atom": -3.171, "structure_is_from": "the Materials Project"}, {"formula": "AgF2", "space_group": "Pbca", "share_of_atoms": 0.3, "formation_energy_eV_per_atom": -1.328, "structure_is_from": "the Materials Project"}, {"formula": "ZnF2", "space_group": "P4_2/mnm", "share_of_atoms": 0.3, "formation_energy_eV_per_atom": -2.591, "structure_is_from": "the Materials Project"}], "energy_above_that_mixture_meV_per_atom": 40}, "notes_on_the_results": {"notes": ["Through its 6 F, Li1 shares a face with 1 Ag, edges with 3 Zn, and corners with 6 Li (Li–F–Li 121 to 143°) and 3 Ag. Through its 6 F, Li2 shares a face with 1 Zn, edges with 3 Ag, and corners with 6 Li (Li–F–Li 121 to 143°) and 3 Zn. Through its 6 F, Ag shares a face with 1 Li, edges with 3 Li, and corners with 3 Li and 6 Zn. Through its 6 F, Zn shares a face with 1 Li, edges with 3 Li, and corners with 3 Li and 6 Ag.", "Without a U, the gap in r²SCAN of a compound with moments on an open d shell can be several times too narrow."]}, "run_times": {"relaxation_and_ground_state": ["The learned potential PET-MAD, first guess at the structure, which DFT may not use (10 atoms): 13 s on 4 vCPUs (Intel Xeon).", "r²SCAN single point, 8 runs (10 atoms): from 15 s (100 k-points, light settings) to 32 s (96 k-points, spin-polarised, light settings) on 4 vCPUs (Intel Xeon), summing to 3.7 min.", "r²SCAN single point, 10 runs (spin-polarised): from 7 s (20 atoms, 40 k-points, light settings) to 31 s (20 atoms, 192 k-points) on 16 vCPUs (Intel Xeon), summing to 2.6 min.", "r²SCAN relaxation (10 atoms, 180 k-points, spin-polarised, 7 steps): 39 s on 16 vCPUs (Intel Xeon).", "r²SCAN single point with band energies, 3 runs (20 atoms, 192 k-points, spin-polarised): from 47 s (bands at 15 k-points) to 66 s (bands at 146 k-points) on 16 vCPUs (Intel Xeon), summing to 2.9 min.", "Together these used 1.9 vCPU-hours."]}}